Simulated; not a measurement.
{"material": "C2/m Al₂O₃(100) on Im-3m Nb(110)", "what": "A dielectric film's permittivity, and the inverse capacitance of its ideal interface, calculated in r²SCAN+rVV10", "check_against_measurements": "The interface capacitance from this method failed its check against measurements, so it is only an ideal, abrupt interface's and shouldn't be taken for a real device's. On six measured capacitors it did worse than guessing, being about 60 m²/F too low for two of amorphous Al₂O₃, for which sapphire stood in, and from 7 too low to 9 too high for the others. The permittivities were far better than guessing, but also missed the bars that were set beforehand: the static one through a few crystals with soft modes, and the electronic one narrowly.", "cell": {"method": "Both lattices are from r²SCAN+rVV10 in VASP, and the electrode is strained to fit the film. This is the pair's smallest fit, whose faces needn't be those that would grow. The learned potential PET-MAD, with D3's dispersion, relaxed 32 placings and chose the endings and how the two lie. r²SCAN+rVV10 in our DFT code then relaxed the stack to 0.01 eV/Å, within any symmetry that it nearly had, and with the electrode's last 3 Å held where that potential left it. The DFT runs have no spin. It wasn't searched for unstable modes, and nothing tests whether the two would react.", "film": {"bulk_lattice_lengths_A": [11.754, 2.903, 5.61], "atoms": 120, "thickness_between_outer_atoms_A": 21.1, "plane_at_the_interface_before_relaxing": "3 Al and 6 O"}, "electrode": {"bulk_lattice_lengths_A": [3.294, 3.294, 3.294], "atoms": 30, "thickness_between_outer_atoms_A": 8.8, "plane_at_the_interface_before_relaxing": "6 Nb", "strain_in_the_plane": "+4.3% and +1.8%"}, "shortest_distance_across": "2.33 Å, from the electrode's Nb to the film's O"}, "definitions": "The permittivity is along the film's normal. For a film of thickness t, 1/C per area is t/(ε ε₀) plus this one interface's inverse capacitance, and a capacitor's other interface adds its own. t counts from where the film would begin if all its atoms had the density of its middle, and each Å by which that plane is moved into the film adds 11.29/ε m²/F. A negative value only means that the film acts thinner than t. The added oxide thickness is the same quantity in Å of SiO₂. The electrode's imperfect screening is included. A small part of that, the Fermi level's rise within its bands, was worked out from its levels outside the program. Here t counts from 1.33 Å above the electrode's highest atom. Our DFT code's own output counts t from the input's dielectric_boundary, midway between the two sides, and lacks that small part, so it prints another value.", "with_relaxed_ions": {"method": "r²SCAN+rVV10, on 9×2 k-points with 0.15 eV of Gaussian smearing. A charged sheet over the film draws in 3×10¹² electrons per cm², and the values come from a straight line through the potential's change in the film. The ions relax in its field, at 0 K, with the film free along its normal and in shear but clamped in its plane. Constant forces cancel those that the first relaxation left.", "program": "Our DFT code (PAW, 500 eV)", "known_error": "The permittivity was a median of 4% from measurements at room temperature, on 39 crystals, but four of the five measured above 30 came out 18 to 110% too high. The inverse capacitance failed its check, and in trials on about 40 stacks a thicker film, a tighter relaxation or an electrode's finer k-mesh moved it by up to 0.8 m²/F, but for one that then fell into another structure.", "errors_from_the_lines_bend_and_any_leak_alone": {"permittivity": 0.03, "inverse_capacitance_m2_per_F": 0.07}, "static_permittivity": 8.1, "inverse_interface_capacitance_m2_per_F": -0.6, "added_oxide_thickness_A": -0.2}, "with_frozen_ions": {"method": "r²SCAN+rVV10, on 9×2 k-points with 0.15 eV of Gaussian smearing. A charged sheet over the film draws in 3×10¹² electrons per cm², and the values come from a straight line through the potential's change in the film. The ions are frozen.", "program": "Our DFT code (PAW, 500 eV)", "known_error": "The permittivity was 5% too high on average, against 36 measured crystals. This inverse capacitance wasn't compared with measurements. A k-mesh twice as fine moved it by up to 0.3 m²/F on ten electrodes. VASP repeated it within 0.5 on five of the six stacks that had a value in both codes.", "errors_from_the_lines_bend_and_any_leak_alone": {"permittivity": 0.02, "inverse_capacitance_m2_per_F": 0.2}, "electronic_permittivity": 3.02, "inverse_interface_capacitance_m2_per_F": -0.8, "added_oxide_thickness_A": -0.3}, "bulk_crystal": {"method": "The dielectric response of the film's bulk crystal in r²SCAN+rVV10, along the film's normal, at 0 K and in a fixed cell", "program": "our DFT code", "known_error": "Against measurements, the electronic value was 5% too high on average (41 crystals). The static one was a median of 5% off (43), but up to 60% too high where a mode is soft, and over three times too high in rutile.", "pressure_at_this_lattice_GPa": 0.7, "static_permittivity": 8.03, "electronic_permittivity": 3.01}, "structure": {"about": "As relaxed above. The first 120 atoms are the film's.", "cell_in_the_plane_A": [[2.903, 0.0], [0.0, 16.829]], "symbols": "O O Al Al O O Al Al O O O O Al Al O O Al Al O O O O Al Al O O Al Al O O O O Al Al O O Al Al O O O O Al Al O O Al Al O O O O Al Al O O Al Al O O O O Al Al O O Al Al O O O O Al Al O O Al Al O O O O Al Al O O Al Al O O O O Al Al O O Al Al O O O O Al Al O O Al Al O O O O Al Al O O Al Al O O Nb Nb Nb Nb Nb Nb Nb Nb Nb Nb Nb Nb Nb Nb Nb Nb Nb Nb Nb Nb Nb Nb Nb Nb Nb Nb Nb Nb Nb Nb", "positions_A": "1.45 1.15 38.09; 1.45 4.32 38.06; 0.00 5.55 37.83; 1.45 2.73 37.25; 0.00 2.71 36.24; 0.00 5.57 36.01; 1.45 5.53 35.05; 0.00 2.80 34.36; 1.45 3.97 34.27; 1.45 1.47 34.16; 0.00 2.64 32.40; 2.91 0.11 32.28; 1.45 1.30 32.23; 0.00 4.17 31.47; 1.45 4.12 30.49; 1.45 1.41 30.37; 0.00 1.36 29.39; 1.45 4.24 28.62; 0.00 5.42 28.58; 2.91 2.89 28.45; 1.45 4.07 26.69; 1.45 1.54 26.56; 0.00 2.72 26.52; 1.45 5.59 25.75; 0.00 5.54 24.77; 0.00 2.84 24.66; 1.45 2.79 23.67; 0.01 0.06 22.90; 1.46 1.24 22.86; 1.45 4.32 22.73; 2.89 5.50 20.97; 2.90 2.97 20.85; 1.45 4.14 20.80; 0.00 1.41 20.04; 1.45 1.38 19.06; 1.45 4.26 18.93; 0.00 4.23 17.94; 1.45 1.40 17.19; 0.06 2.66 17.14; 2.85 0.14 17.11; 1.45 6.76 38.09; 1.45 9.93 38.06; 0.00 11.15 37.83; 1.45 8.34 37.25; 0.00 8.32 36.24; 0.00 11.18 36.01; 1.45 11.14 35.05; 0.00 8.41 34.36; 1.45 9.58 34.27; 1.45 7.08 34.16; 0.00 8.25 32.40; 2.91 5.72 32.28; 1.45 6.91 32.23; 0.00 9.78 31.47; 1.45 9.73 30.49; 1.45 7.02 30.37; 0.00 6.97 29.39; 1.45 9.85 28.62; 0.00 11.03 28.58; 2.90 8.50 28.45; 1.45 9.68 26.69; 1.45 7.15 26.56; 0.00 8.33 26.52; 1.46 11.20 25.75; 0.00 11.15 24.77; 0.00 8.45 24.66; 1.45 8.40 23.68; -0.01 5.67 22.90; 1.45 6.85 22.87; 1.45 9.92 22.73; 0.01 11.10 20.98; 2.89 8.56 20.85; 1.44 9.74 20.82; 2.86 7.02 20.03; 1.40 6.97 19.04; 1.45 9.85 18.96; 2.90 9.83 17.98; 1.36 7.05 17.18; 2.81 8.27 17.16; 2.86 5.74 17.00; 1.45 12.37 38.09; 1.45 15.54 38.06; 0.00 16.76 37.83; 1.45 13.95 37.25; 0.00 13.93 36.24; 0.00 16.79 36.01; 1.45 16.75 35.05; 0.00 14.02 34.36; 1.45 15.19 34.27; 1.45 12.69 34.16; 0.00 13.86 32.40; 2.91 11.33 32.28; 1.45 12.52 32.23; 0.00 15.39 31.47; 1.46 15.34 30.49; 1.45 12.63 30.37; 0.00 12.58 29.39; 1.46 15.46 28.62; 0.00 16.64 28.58; 2.91 14.11 28.45; 1.46 15.29 26.69; 1.46 12.76 26.56; 0.01 13.94 26.52; 1.46 16.81 25.75; 0.01 16.76 24.77; 0.01 14.06 24.66; 1.46 14.01 23.68; 0.01 11.28 22.91; 1.46 12.45 22.87; 1.46 15.54 22.74; 0.01 16.71 20.97; 0.02 14.18 20.87; 1.47 15.35 20.81; 0.05 12.63 20.04; 1.51 12.62 19.05; 1.46 15.44 18.94; 0.01 15.42 17.95; 1.54 12.60 17.18; 0.06 13.90 17.03; 0.09 11.38 17.14; 0.49 11.21 6.00; 1.45 9.80 8.14; 0.47 11.21 10.39; 1.45 9.81 12.57; 0.31 11.20 14.83; 2.42 8.40 6.00; 0.48 7.00 8.14; 2.43 8.40 10.39; 0.52 7.01 12.64; 2.59 8.44 14.83; 1.45 5.60 6.00; 2.42 4.19 8.14; 1.45 5.62 10.41; 2.41 4.21 12.61; 1.47 5.57 14.79; 0.49 2.79 6.00; 1.45 1.39 8.14; 0.48 2.81 10.38; 1.45 1.40 12.55; 0.37 2.72 14.81; 2.42 16.82 6.00; 0.48 15.41 8.14; 2.42 16.81 10.38; 0.49 15.42 12.61; 2.53 0.09 14.80; 1.45 14.01 6.00; 2.42 12.61 8.14; 1.45 14.00 10.40; 2.37 12.62 12.63; 1.42 14.06 14.77"}, "run_times": ["structure search with the learned potential PET-MAD and D3 (150 atoms): 281 s on 16 vCPUs (AMD EPYC).", "r²SCAN+rVV10 relaxation of the stack in our DFT code (150 atoms): 455 s on 32 vCPUs (AMD EPYC).", "r²SCAN+rVV10 gating of the stack with frozen ions in our DFT code (150 atoms): 839 s on 16 vCPUs (AMD EPYC).", "r²SCAN+rVV10 gating of the stack with relaxed ions in our DFT code (150 atoms): 1,834 s on 32 vCPUs (AMD EPYC).", "r²SCAN+rVV10 dielectric response of the bulk crystal in our DFT code (10 atoms): 61 s on 16 vCPUs (AMD EPYC)."]}